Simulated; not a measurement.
{"formula": "K2NaBP2", "space_group": "C2/m", "property": "Seebeck coefficient against doping and temperature", "of": {"carriers": "electrons"}, "method": {"name": "Boltzmann equation at a constant relaxation time, on r²SCAN's bands with spin–orbit coupling and without rVV10", "program": "The DFT code and BoltzTraP2 26.3.1", "known_error": "In our only tests with gaps over 1 eV in r²SCAN, on three oxides and TiCoSb, whose gaps reach 2.2 eV, it fell short of all 14 measured coefficients, typically by a third. Our checks add no k-points between the lines that a note describes, so a value can occasionally be off by several times what they show, above all where many bands cross near an edge, as in a supercell."}, "notes": ["Each mass is that of one parabolic band with as many electrons and the same conductivity or Seebeck coefficient.", "The values without an axis are for grains of all orientations side by side. In so low a symmetry the axes are the conductivity's principal ones, which are found anew at each doping and temperature.", "While one sign of carrier conducts, the coefficient depends on how the relaxation time changes with energy, and not on its length. The second set of values has scattering in proportion to the density of states, which in doped crystals missed measurements by more, nearly always falling short, and sometimes had the wrong sign.", "The highest power factor is sought among the dopings of 10¹⁷ to 10²¹ per cm³ that give the coefficient the carriers' own sign, and leave the Fermi level within 0.5 eV of the gap.", "Doping only moves the Fermi level in the static crystal's bands, which is crude at 10²¹ per cm³. Phonon drag and polarons are left out, and whether the crystal can be so doped or so heated isn't calculated.", "The remaining notes are on the crystal's structure and ground state.", "The gap in r²SCAN+rVV10 is typically 20 to 30% too narrow, by our tests."], "structure": {"cell": {"a": 12.406, "b": 4.959, "c": 12.019, "beta": 120.44}, "sites": [["K", "4i", 0.3234, 0, 0.4086], ["K", "4i", 0.4844, 0, 0.8227], ["Na", "4i", 0.2022, 0, 0.8669], ["B", "2a", 0, 0, 0], ["B", "2c", 0, 0, 0.5], ["P", "4i", 0.0323, 0, 0.3722], ["P", "4i", 0.1654, 0, 0.0896]], "relaxed_in": "r²SCAN+rVV10", "starting_structure": "a measured one from the Crystallography Open Database"}, "values": {"net_doping_per_cm3": [1e+18, 1e+19, 1e+20, 1e+21], "seebeck_coefficient_microvolt_per_K": {"300 K": [-617, -419, -225, -69], "600 K": [-699, -500, -304, -124], "900 K": [-743, -545, -347, -157]}, "seebeck_coefficient_with_scattering_by_density_of_states_microvolt_per_K": {"300 K": [-572, -375, -184, -22], "600 K": [-651, -453, -256, -79], "900 K": [-701, -503, -306, -122]}, "seebeck_coefficient_by_axis_microvolt_per_K": {"best conducting": {"300 K": [-608, -410, -216, -50], "600 K": [-680, -482, -285, -103], "900 K": [-723, -524, -327, -137]}, "second": {"300 K": [-634, -436, -241, -77], "600 K": [-710, -512, -315, -128], "900 K": [-750, -551, -354, -160]}, "third": {"300 K": [-620, -422, -235, -131], "600 K": [-758, -560, -366, -183], "900 K": [-801, -603, -405, -205]}}, "conductivity_over_relaxation_time_1e18_per_ohm_m_s": {"300 K": [0.019, 0.19, 1.9, 14], "600 K": [0.015, 0.15, 1.5, 12], "900 K": [0.012, 0.12, 1.2, 10]}, "conductivity_over_relaxation_time_by_axis_1e18_per_ohm_m_s": {"best conducting": {"300 K": [0.036, 0.36, 3.5, 22], "600 K": [0.025, 0.25, 2.5, 18], "900 K": [0.019, 0.19, 1.8, 15]}, "second": {"300 K": [0.017, 0.17, 1.7, 15], "600 K": [0.015, 0.15, 1.5, 13], "900 K": [0.013, 0.13, 1.3, 11]}, "third": {"300 K": [0.0047, 0.047, 0.45, 4.6], "600 K": [0.0049, 0.049, 0.49, 5.4], "900 K": [0.0053, 0.053, 0.53, 5.5]}}, "undoped_seebeck_coefficient_microvolt_per_K": {"900 K": -95}, "undoped_seebeck_coefficient_with_scattering_by_density_of_states_microvolt_per_K": {"900 K": 46}, "undoped_seebeck_coefficient_by_axis_microvolt_per_K": {"best conducting": {"900 K": 483}, "second": {"900 K": -942}, "third": {"900 K": -712}}, "undoped_conductivity_over_relaxation_time_1e18_per_ohm_m_s": {"900 K": 1.6e-05}, "undoped_conductivity_over_relaxation_time_by_axis_1e18_per_ohm_m_s": {"best conducting": {"900 K": 2.8e-05}, "second": {"900 K": 1.5e-05}, "third": {"900 K": 4.9e-06}}, "undoped_carriers_of_each_sign_per_cm3": {"900 K": 690000000000000.0}, "fermi_level_above_the_conduction_band_bottom_eV": {"300 K": [-0.12, -0.06, 0.0, 0.11], "600 K": [-0.31, -0.19, -0.06, 0.09], "900 K": [-0.51, -0.33, -0.15, 0.06]}, "conductivity_mass_in_electron_masses": {"300 K": [1.5, 1.5, 1.5, 2.0], "600 K": [1.9, 1.9, 1.9, 2.3], "900 K": [2.3, 2.3, 2.3, 2.7]}, "seebeck_mass_in_electron_masses": {"300 K": [2.6, 2.6, 2.6, 2.3], "600 K": [2.5, 2.4, 2.4, 2.3], "900 K": [2.3, 2.3, 2.3, 2.2]}, "highest_power_factor_over_relaxation_time_1e10_W_per_m_K2_s": {"300 K": 10, "600 K": 20, "900 K": 26}, "doping_at_that_power_factor_per_cm3": {"300 K": 2e+20, "600 K": 5e+20, "900 K": 7e+20}, "seebeck_coefficient_at_that_power_factor_microvolt_per_K": {"300 K": -164, "600 K": -170, "900 K": -181}, "gap_of_these_bands_eV": 2.14}, "ground_state": {"method": "r²SCAN+rVV10", "program": "dft", "energy_above_hull_meV_per_atom": 0, "magnetic_order": "none"}, "notes_on_the_results": {"notes": ["The bands have a gap of 2.14 eV, against a gap of 2.14 eV without spin–orbit coupling.", "Within 0.3 eV of their bottom, the conduction bands have minima at the zone-boundary point k = (0.5, 0.5, −0.5) (2 valleys), at a point near k = (0.55, 0, 0.05) (2 valleys, 0.12 eV higher) and at a point near k = (0, 0.55, 0.5) (2 valleys, 0.26 eV higher). Here k is in the reciprocal axes of the conventional cell. Valleys with a barrier of under 15 meV between them count as one. Where two bands cross, the interpolation can make the crossing look like a valley.", "The sums count the calculated bands' states within 1.2 eV of the band edges, with BoltzTraP2's limit on the Fermi function's argument (fd._FD_XMAX) set to 60. For the second set, our script finds the mean squared velocity at each energy in bins of 0.005 meV, on up to eight randomly shifted k-meshes.", "BoltzTraP2 interpolated the bands from 509 k-points that symmetry leaves distinct, and misses further points near the edges by about 1 meV. The crystal's lattice planes lie up to 10.4 Å apart, so each k-point near a band edge was put on a line of 12 across the zone, at right angles to those planes. As a check, the sums were repeated with lines of half as many, and with a Fourier series that is smoother from one line to the next, each time with other random shifts. That changes the given tables of Seebeck coefficients and conductivities by 1% or less, with a coefficient's size taken as at least 86 μV/K and at most 500.", "The undoped values hang on the gap, and the coefficient above all on the assumption that electrons and holes have the same relaxation time. At 900 K the two sets disagree even in its sign, so the bands alone don't settle it. At 900 K they hold only for a perfect crystal, since a real one's defects can outnumber so few carriers. At 300 and 600 K so few carriers cross the gap that they aren't given."]}, "run_times": {"this_property": ["r²SCAN single point, 2 runs (12 atoms): 12 s (30 k-points) and 17 s (144 k-points) on 4 vCPUs (AMD EPYC).", "r²SCAN single point with band energies (12 atoms, 30 k-points, bands at 52 k-points): 7 s on 16 vCPUs (AMD EPYC).", "r²SCAN single point with band energies, 2 runs (12 atoms, 30 k-points): 9 s (bands at 12 k-points) and 15 s (bands at 35 k-points) on 4 vCPUs (AMD EPYC).", "r²SCAN+SOC single point with band energies, 2 runs (12 atoms, 30 k-points): 14 s (bands at 43 k-points) and 46 s (bands at 190 k-points) on 16 vCPUs (AMD EPYC).", "r²SCAN+SOC single point with band energies, 2 runs (12 atoms, 30 k-points, bands at 161 k-points): 31 to 54 s each on 16 vCPUs (Intel Xeon).", "BoltzTraP2, band interpolation and Boltzmann transport, 3 runs (12 atoms, 9 bands): from 11 s (260 irreducible k-points) to 13 s (509 irreducible k-points) on 4 vCPUs (AMD EPYC), summing to 36 s.", "BoltzTraP2, band interpolation and search for valleys (12 atoms, 9 bands, 193 irreducible k-points): 2 s on 4 vCPUs (AMD EPYC).", "Together these used 47 vCPU-minutes."]}}